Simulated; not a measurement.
{"formula": "K2MnV2O7", "space_group": "P-42_1m", "property": "magnetocrystalline anisotropy and orbital moments", "method": {"name": "r²SCAN with spin–orbit coupling, in the projected form, by second variation, without the spins' canting", "program": "dft", "known_error": "On insulators with first-row d³ or high-spin d⁵ ions in our tests, it missed the measured anisotropy by up to 0.35 meV per magnetic atom. On eight of those in the DFT code, second variation missed by up to 0.13 meV, which was half of that crystal's measured value, and gave the wrong sign for one with a tiny anisotropy. r²SCAN has no unique form for spins that can tilt. On 60 random magnets with small cells, in the DFT code but with older PAW data and coarser k-meshes, the spin–orbit part in its multicollinear form, which we trust less, differed from the projected form's by a median of 21%, and had the other sign for 6."}, "notes": ["These values belong to the calculated collinear order, which may well not be the real one, and another order would have others.", "Spin–orbit coupling is added to the collinear state by second variation. In r²SCAN the spin moments within atomic spheres are Mn ±3.95 μB. This calculation leaves out the U, so its moments and gap differ from the ground state's. Without spin–orbit coupling, and on a rough k-mesh, the gap is about 2.0 eV.", "The anisotropy is for 0 K, and includes the dipolar energy.", "The remaining notes are on the crystal's structure and ground state.", "In our tests on oxides of divalent Mn or Ni, the gap in r²SCAN with a U was mostly too narrow, by up to 1.8 eV.", "r²SCAN+U can choose the wrong magnetic order, or give one to a crystal that really has none."], "caution": "Some of these results are doubtful; see the notes after them.", "structure": {"cell": {"a": 8.607, "c": 5.527}, "sites": [["K", "4e", 0.1612, 0.6612, 0.4904], ["Mn", "2a", 0, 0, 0], ["V", "4e", 0.3597, 0.8597, 0.0566], ["O", "2c", 0, 0.5, 0.8401], ["O", "4e", 0.3549, 0.8549, 0.7582], ["O", "8f", 0.0877, 0.1852, 0.8215]], "relaxed_in": "r²SCAN+U (U = 1.7 eV on Mn and 1 eV on V)", "starting_structure": "a calculated one from the Materials Project"}, "values": {"anisotropy_constant_MJ_per_m3": 0.0062, "anisotropy_energy_meV_per_magnetic_atom": 0.008, "easy_axis": "c", "direction_is_clear_of_the_known_error": false}, "ground_state": {"method": "r²SCAN+U", "program": "dft", "energy_above_hull_meV_per_atom": 0, "magnetic_order": "antiferromagnetic"}, "notes_on_the_results": {"notes": ["In the calculated order, spins are parallel out to 5.53 Å, and opposed in all of the Mn–Mn pairs at 6.09 Å and in all at 8.22 Å. The real crystal's pattern can be another.", "The easy axis comes out as c. Spins at right angles to it, along a, cost 0.0080 meV per magnetic atom more, so K = 0.0062 MJ/m³. K is less than semilocal functionals usually miss by in an insulator, so which direction is easier isn't settled.", "In meV per magnetic atom, the energy along a less that along c is made of −0.0151 from spin–orbit coupling in second variation and +0.0230 from the dipolar fields between the atoms (without a sample's shape). Half the change in each element's spin–orbit energy is K −0.0006, Mn −0.0135, V +0.0014, O −0.0031. That splits what two elements cause together equally between them, and would add up to the first part if second order were exact.", "Orbital moments projected on orthogonalised (Löwdin) atomic orbitals are all under 0.002 μB.", "The dipolar part is summed over the spin density of the run without spin–orbit coupling. It leaves out each atom's field on itself, taking an atom to be all the points that lie nearest to it. With touching spheres as the atoms, it would be +0.0375 meV per magnetic atom, in place of +0.0230.", "In its projected form, r²SCAN sees the spin density only along the direction that is being tested, so a tilt of the spins away from that direction has no exchange field. Symmetry lets the spins cant when they lie along some of these directions. The projected form leaves out the energy of that canting, which can exceed the whole anisotropy, and reverse its sign. Second variation in the multicollinear form, which includes canting but can also give an ion a false anisotropy, above all one of spin ½, would make the whole energy along a less that along c −0.0056 meV per magnetic atom, in place of +0.0080, and a the easiest direction.", "The finest k-mesh has 288 points, with a smearing of 0.05 eV. The directions are compared by their free energies at that smearing. The PAW data and the cutoff, of 594 eV, are the defaults of the DFT code."]}, "run_times": {"this_property": ["r²SCAN single point (24 atoms, 36 k-points, spin-polarised): 47 s on 4 vCPUs (Intel Xeon).", "NumPy and SciPy, dipolar sum over the spin density: 38 s on 4 vCPUs (Intel Xeon).", "r²SCAN single point with force-theorem magnetic anisotropy, continued from the converged state, 2 runs (24 atoms, 36 k-points, 288-point k-mesh for the non-self-consistent bands, spin-polarised): 6.5 to 8.7 min each on 4 vCPUs (Intel Xeon).", "Together these used 67 vCPU-minutes."]}}